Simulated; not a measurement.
{"formula": "V5Ru4Ir", "space_group": "P4/mmm", "property": "electric field gradients and quadrupole couplings", "method": {"name": "r²SCAN", "program": "dft", "known_error": "These runs use the DFT code's usual PAW data, as the ground state did."}, "notes": ["The gradients are for atoms at rest. Vzz is the tensor's principal value of largest size. A coupling is the size of eQVzz/h, for the isotope's tabulated quadrupole moment Q (Stone, IAEA, INDC(NDS)-0833, 2021). A site's number counts its element's sites in the structure's order.", "Spin–orbit coupling is left out, which can move the gradients at and beside Ir. In our tests it moved some heavy elements' by next to nothing, and Bi's in Bi₂Se₃ by over half.", "The gradients are those of the magnetic state, whose order, uneven filling of the orbitals or slight distortion can give a site a gradient or an asymmetry that the structure's symmetry forbids. Where it makes a site's atoms differ, the largest is given. An NQR line leaves out the hyperfine field of that order, which would split it.", "The remaining notes are on the crystal's structure and ground state.", "r²SCAN can give a metal moments that are too large, or that the real one lacks, and can choose the wrong order."], "caution": "The crystal's structure or ground state is in some doubt; see the notes after the results.", "structure": {"cell": {"a": 2.898, "c": 16.156}, "sites": [["V", "1a", 0, 0, 0], ["V", "2g", 0, 0, 0.195], ["V", "2g", 0, 0, 0.3931], ["Ru", "2h", 0.5, 0.5, 0.0978], ["Ru", "2h", 0.5, 0.5, 0.2864], ["Ir", "1d", 0.5, 0.5, 0.5]], "relaxed_in": "r²SCAN", "starting_structure": "a calculated one from the Alexandria database"}, "values": {"sites": {"V1": {"Vzz_1e21_V_per_m2": 0.81, "asymmetry": 0.0, "isotope": "51V", "quadrupole_coupling_size_MHz": 1.02, "highest_NQR_line_MHz": 0.219}, "V2": {"Vzz_1e21_V_per_m2": 0.94, "asymmetry": 0.0, "isotope": "51V", "quadrupole_coupling_size_MHz": 1.19, "highest_NQR_line_MHz": 0.254}, "V3": {"Vzz_1e21_V_per_m2": 0.34, "asymmetry": 0.0, "isotope": "51V", "quadrupole_coupling_size_MHz": 0.422, "highest_NQR_line_MHz": 0.09}, "Ru1": {"Vzz_1e21_V_per_m2": 5.76, "asymmetry": 0.0, "isotope": "101Ru", "quadrupole_coupling_size_MHz": 64.0, "highest_NQR_line_MHz": 19.2}, "Ru2": {"Vzz_1e21_V_per_m2": 3.01, "asymmetry": 0.0, "isotope": "101Ru", "quadrupole_coupling_size_MHz": 33.5, "highest_NQR_line_MHz": 10.1}, "Ir": {"Vzz_1e21_V_per_m2": 5.58, "asymmetry": 0.0, "Vzz_axis": "along c", "isotope": "191Ir", "quadrupole_coupling_size_MHz": 110, "highest_NQR_line_MHz": 55.1}}}, "ground_state": {"method": "r²SCAN", "program": "dft", "energy_above_hull_meV_per_atom": 82, "magnetic_order": "ferrimagnetic", "kind_of_order_is_decided_in_this_method": false}, "notes_on_the_results": {"notes": ["By Löwdin's projections in the DFT code, Ir's d orbitals hold 7.98 electrons, and dxy + dx²−y² − (dxz + dyz)/2 − dz² is −0.07, with z along the axis of Vzz. These counts move charge from anions to cations, so they compare only between sites with like neighbours, and to about 0.03 electron. A positive imbalance makes Vzz more positive, but uneven p orbitals, which aren't counted, often outweigh it.", "The gradient at Ir is less sure than the known error says.", "At V1, V2, V3, Ru1 and Ru2, a coarser mesh of k-points may change the gradient by up to a quarter, or by 0.04 × 10²¹ V/m² where it is small.", "The remaining notes are on the crystal's structure and ground state.", "The magnetic order is undecided, since the lowest states are too close to rank with confidence."]}, "run_times": {"this_property": ["r²SCAN single point with electric field gradients (10 atoms, 2,904 k-points, spin-polarised): 73 s on 16 vCPUs (Intel Xeon).", "r²SCAN single point with electric field gradients on a coarser k-mesh as a check (10 atoms, 1,452 k-points, spin-polarised): 1.8 min on 4 vCPUs (Intel Xeon).", "r²SCAN single point (10 atoms, 676 k-points, spin-polarised): 19 s on 16 vCPUs (AMD EPYC).", "Together these used 32 vCPU-minutes."]}}